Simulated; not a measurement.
{"formula": "Y4GeSe2", "space_group": "Cmcm", "property": "electric field gradients and quadrupole couplings", "method": {"name": "r²SCAN+rVV10", "program": "dft", "known_error": "In our tests on 74 crystals, none a known magnet or with a U, 83 quadrupole couplings lay typically 10% from the measured ones, but small ones can be far off, and in four salts with nearly degenerate d orbitals Fe's Mössbauer splittings were mostly 1.6 to 3 times too large."}, "notes": ["The gradients are for atoms at rest. Vzz is the tensor's principal value of largest size. A coupling is the size of eQVzz/h, for the isotope's tabulated quadrupole moment Q (Stone, IAEA, INDC(NDS)-0833, 2021). A site's number counts its element's sites in the structure's order.", "The gradients are those of the magnetic state, whose order, uneven filling of the orbitals or slight distortion can give a site a gradient or an asymmetry that the structure's symmetry forbids. Where it makes a site's atoms differ, the largest is given. An NQR line leaves out the hyperfine field of that order, which would split it."], "caution": "Some of these results are doubtful; see the notes after them.", "values": {"sites": {"Y1": {"Vzz_1e21_V_per_m2": 3.84, "asymmetry": 0.02}, "Y2": {"Vzz_1e21_V_per_m2": 1.57, "asymmetry": 0.6}, "Y3": {"Vzz_1e21_V_per_m2": -2.83, "asymmetry": 0.65}, "Ge": {"Vzz_1e21_V_per_m2": 9.61, "asymmetry": 0.86, "Vzz_axis": "along c", "isotope": "73Ge", "quadrupole_coupling_size_MHz": 45.5, "highest_NQR_line_MHz": 7.11}, "Se": {"Vzz_1e21_V_per_m2": -2.43, "asymmetry": 0.21}}}, "structure": {"cell": {"a": 4.035, "b": 13.075, "c": 13.486}, "sites": [["Y", "4a", 0, 0, 0], ["Y", "4c", 0, 0.4516, 0.25], ["Y", "8f", 0, 0.2798, 0.6263], ["Ge", "4c", 0, 0.1068, 0.25], ["Se", "8f", 0, 0.3617, 0.0639]], "relaxed_in": "r²SCAN+rVV10", "starting_structure": "a calculated one from the Alexandria database"}, "ground_state": {"method": "r²SCAN+rVV10", "program": "dft", "energy_above_hull_meV_per_atom": 90, "magnetic_order": "antiferromagnetic"}, "notes_on_the_results": {"notes": ["By Löwdin's projections, Ge's p orbital along the axis of Vzz holds 1.08 electrons, and the two across it 1.16 each on average. These counts move charge from anions to cations, so they compare only between sites with like neighbours, and to about 0.03 electron. In our tests an imbalance of under 0.2 electron followed the gradient poorly.", "At Y1, Y2, Y3 and Se, a coarser mesh of k-points may change the gradient by up to a quarter, or by 0.04 × 10²¹ V/m² where it is small.", "Where the asymmetry is near 1, Vzz's sign and axis say little.", "The remaining notes are on the crystal's structure and ground state.", "Only some starts reach its moments, and DFT often gives such a metal moments that the real one lacks, so this one's may not be real."]}, "run_times": {"this_property": ["r²SCAN+rVV10 single point with electric field gradients, 2 runs (28 atoms, spin-polarised): 1.8 min (90 k-points) and 2.9 min (144 k-points) on 16 vCPUs (Intel Xeon).", "r²SCAN+rVV10 single point (28 atoms, 120 k-points, spin-polarised): 2.4 min on 16 vCPUs (AMD EPYC).", "Together these used 1.9 vCPU-hours."]}}